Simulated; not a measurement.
{"material": "amorphous Co₅₁B₃₂Fe₁₇", "nominal_atomic_percent": {"B": 32.0, "Co": 51.0, "Fe": 17.0}, "how_its_cells_were_made": "The learned potential PET-OMat-S 1.0 cooled 4 melts of about 100 atoms (starting temperature 2500 to 2800 K) at 69 to 78 K/ps, with its pressure corrected to DFT's, to 45% of their starting temperature, and then to 300 K in a few ps. VASP, in r²SCAN at one k-point, with collinear spin from a ferromagnetic start, then relaxed each glass's atoms and volume at 0 K. So fast a quench leaves more disorder than a real glass has, and the composition may really crystallise or unmix.", "cell": "Number 2 of 4. One cell's values scatter about the glass's.", "atoms_in_the_cell": {"B": 32, "Co": 52, "Fe": 17}, "structure": {"method": "A learned potential's quench, relaxed in r²SCAN by VASP.", "cubic_cell_side_angstrom": 9.742, "positions_angstrom": {"B": [[8.65, 5.07, 4.88], [4.89, 9.74, 1.37], [8.58, 4.42, 1.33], [6.47, 0.72, 4.82], [4.54, 3.02, 0.6], [0.26, 5.86, 8.7], [5.09, 6.7, 6.64], [4.7, 9.68, 7.9], [3.4, 7.3, 0.71], [2.19, 2.78, 6.83], [5.42, 9.03, 4.42], [7.95, 3.24, 4.76], [6.21, 2.92, 7.63], [8.39, 8.08, 3.36], [1.92, 4.53, 1.2], [0.45, 1.9, 0.01], [1.22, 3.24, 3.76], [3.07, 5.6, 4.2], [7.79, 0.35, 0.89], [0.93, 5.56, 5.82], [7.65, 8.97, 7.58], [7.18, 3.55, 1.97], [1.67, 9.09, 6.17], [3.49, 4.8, 8.27], [2.06, 1.02, 0.14], [9.08, 1.6, 6.79], [8.23, 7.6, 6.63], [6.04, 5.75, 9.56], [0.49, 1.59, 3.68], [4.19, 2.91, 4.51], [6.99, 1.81, 9.07], [2.53, 7.73, 8.71]], "Co": [[7.57, 8.86, 4.96], [8.56, 5.99, 2.97], [1.43, 7.94, 0.59], [3.14, 9.36, 4.66], [9.31, 7.06, 5.03], [0.63, 9.34, 4.34], [5.18, 3.45, 2.52], [9.06, 3.47, 3.16], [6.83, 4.62, 3.86], [6.0, 2.61, 5.23], [8.07, 5.47, 9.37], [4.96, 1.76, 8.73], [6.71, 5.48, 1.65], [3.63, 9.24, 9.63], [2.18, 5.82, 9.36], [6.05, 1.57, 1.18], [2.73, 3.2, 9.34], [2.44, 6.37, 2.22], [8.58, 1.36, 4.93], [8.44, 2.32, 0.95], [7.13, 2.01, 3.21], [0.14, 0.05, 0.75], [4.83, 4.82, 5.11], [4.86, 1.07, 3.42], [8.09, 7.86, 1.26], [0.73, 2.24, 7.92], [8.91, 5.7, 7.03], [6.97, 1.1, 6.98], [0.5, 7.66, 2.74], [6.36, 3.67, 9.73], [1.3, 1.36, 5.7], [1.14, 7.17, 7.16], [5.55, 7.52, 0.91], [5.81, 8.61, 6.6], [6.83, 6.42, 5.65], [1.42, 4.54, 7.49], [1.18, 2.34, 1.81], [0.02, 3.51, 5.74], [0.93, 5.23, 3.86], [3.56, 1.55, 1.37], [2.48, 3.84, 5.22], [2.91, 4.02, 2.81], [9.06, 7.8, 8.7], [4.69, 5.85, 2.88], [3.23, 5.88, 6.56], [6.47, 7.2, 3.39], [8.85, 0.31, 2.73], [4.09, 8.36, 2.63], [0.17, 6.06, 1.06], [9.41, 9.29, 6.56], [0.39, 3.97, 9.73], [7.27, 4.19, 6.32]], "Fe": [[8.63, 0.68, 8.68], [4.43, 7.26, 4.82], [4.57, 0.89, 5.98], [2.93, 1.11, 7.71], [6.81, 7.08, 8.16], [2.04, 9.56, 2.29], [1.96, 7.32, 4.74], [4.21, 5.07, 0.7], [2.66, 1.73, 3.73], [6.35, 9.35, 9.25], [4.13, 3.27, 6.96], [5.6, 4.96, 7.69], [1.24, 9.39, 8.36], [3.36, 8.35, 6.98], [8.36, 3.32, 8.2], [6.61, 9.36, 2.52], [4.42, 6.86, 8.64]]}}, "density": {"method": "The volume that VASP's r²SCAN gave after the learned potential's quench.", "known_error": "Against 31 measured amorphous metals it was 3% high on average, and its root-mean-square error in a change was 9%.", "g_per_cm3": 7.83}}